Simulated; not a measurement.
{"formula": "Ge3SiO8", "space_group": "P3_221", "property": "point defect", "of": {"defect": "O vacancy", "site": ["O", "6c", 0.1943, 0.5485, 0.9233]}, "method": {"name": "r²SCAN supercell at one k-point, searched from several starting structures in PBEsol, corrected for its size, and set against HSE06's band edges, with the energies of the states that are stable or nearly so from a larger supercell of 144 atoms", "program": "VASP 6.6.1, with our DFT code for the band edges and the permittivity, and pydefect 0.10.1 for the correction", "known_error": "Seven anion vacancies' levels were 0.6 eV from measured ones on average; formation energies were 0.5 eV off for Schottky and Frenkel pairs, nearly all in halides, and a like calculation of neutral oxygen vacancies was 0.8 eV off; those tests had no larger supercell."}, "notes": ["Only the nearest neighbours are listed, so longer bonds may be left out. An element's sites are numbered in the order in which the structure lists them. HSE06 often makes so wide a gap too narrow, by a few tenths of an eV or, in the widest, by over 2 eV, so levels may lie further from one edge or both than is given, and one just inside the true gap may be missed. The edges' error also passes into the formation energies of charged states, and of those with a shallow or localised carrier.", "The remaining notes are on the crystal's structure and ground state.", "The gap in r²SCAN is typically 20 to 30% too narrow, by our tests."], "caution": "Some of these results are doubtful; see the notes after them.", "values": {"host_band_gap_eV": 5.85, "stable_charges": [2, 0, -1], "further_charges_may_be_stable": true, "transition_levels": [{"charges": "+2/0", "above_valence_band_eV": 2.15, "below_conduction_band_eV": 3.7}, {"charges": "0/-1", "above_valence_band_eV": 5.42, "below_conduction_band_eV": 0.43}], "formation_energy_with_fermi_level_at_valence_band_top_eV": {"+2": -3.76, "0": 0.54, "-1": 5.96, "-2": 11.86}, "formation_energy_with_fermi_level_in_mid_gap_eV": 0.54, "growth_for_these_energies": {"favours_the_defect": "most", "chemical_potentials_from_elements_at_0_K_eV": {"O": -2.73}, "in_equilibrium_with": ["the phases into which the crystal would decompose, in its place", "elemental Ge", "solid GeO₂ from the Materials Project"]}, "opposite_growth": {"chemical_potentials_from_elements_at_0_K_eV": {"O": -1.1}, "in_equilibrium_with": ["the phases into which the crystal would decompose, in its place", "O₂ gas at 1000 K and 1 bar"], "adds_to_formation_energy_eV": 1.63}, "unpaired_electrons": {"+2": 0, "0": 0, "-1": 1}, "capture_of_a_carrier": {"charge_before": -1, "captures": "hole", "zero_phonon_line_eV": 5.42, "relaxation_energy_eV": 1.21, "mean_phonon_energy_meV": 63, "huang_rhys_factor": null, "classical_barrier_to_nonradiative_capture_eV": 3.68, "emission_peak_if_radiative_eV": 4.22, "emission_width_at_300_K_eV": 0.71}}, "structure": {"cell": {"a": 9.944, "c": 5.6}, "sites": [["Ge", "3a", 0.2703, 0, "2/3"], ["Ge", "6c", 0.2274, 0.73, 0.0142], ["Si", "3a", 0.7774, 0, "2/3"], ["O", "6c", 0.0523, 0.7101, 0.109], ["O", "6c", 0.0579, 0.1987, 0.0944], ["O", "6c", 0.1476, 0.4494, 0.4339], ["O", "6c", 0.1943, 0.5485, 0.9233]], "relaxed_in": "r²SCAN", "starting_structure": "an ordered model of a disordered alloy, made by putting other elements into a structure from the Materials Project or the Crystallography Open Database and relaxing it with the learned potential PET-OMat"}, "ground_state": {"method": "r²SCAN", "program": "our DFT code", "energy_above_hull_meV_per_atom": 51, "magnetic_order": "none"}, "notes_on_the_results": {"notes": ["Charges from +2 to −2 were calculated, in a supercell of 72 atoms whose images lie 9.9 Å apart. There, at one mean-value k-point, away from Γ, VASP relaxed 30 defect structures with PBEsol, and then, with r²SCAN, the best at each charge that the defect held. A relaxation stops, often at its first step in the second functional, once it is predicted to gain under 4 meV more in the first or 8 meV in the second, and that gain is counted. One that runs out of steps may have up to 50 meV left. The size correction (after Kumagai and Oba) uses a static permittivity of 5.5 to 5.7 by axis. Each of three sites of O had its own search through the charges. The numbers here are for the site O4, on which the defect costs least in r²SCAN, to within 0.1 eV, in mid-gap. Of the four sites that O has, only three were calculated.", "Aligned by the mean electrostatic potential, HSE06's valence-band top lies 0.86 eV below r²SCAN's, and its conduction-band bottom 0.37 eV above r²SCAN's, whose gap is 4.63 eV with the supercell's settings. Unless it is said below, a deep level stays put while those edges move, so its depth changes by that edge's shift.", "With r²SCAN, VASP also relaxed the states that are stable or nearly so in a larger supercell, of 144 atoms whose images lie 11.4 Å apart, and corrected them likewise. That changed their energies by +0.28 eV at +2, −0.01 eV at +1, 0.00 eV at 0, +0.01 eV at −1 and +0.05 eV at −2. The results include those changes, while the structures, the relaxation that follows a capture and any other state's energy are the first cell's. Counting from the valence-band top, the first cell alone gave (+2/0) at 2.29 eV; (0/−1) at 5.41 eV. A still larger cell might move (+2/0) by up to as much again, either way.", "The level (+2/0) takes more than one electron at once (negative U), and there the charge +1 lies 1.08 eV higher.", "At a charge of +2, one Ge atom nearby moves 1.4 Å away from the site, and then has 4 O at 1.73 to 1.95 Å, while one other Ge atom moves 1.1 Å away from the site. At a charge of 0, its 2 nearest Ge (at first 1.74 Å away) move about 0.25 Å inwards. At a charge of −1, with one unpaired electron and 55% of the atoms' spin on two Ge, its 2 nearest Ge (at first 1.74 Å away) move about 0.2 Å inwards.", "These energies put the crystal 51 meV per atom above its competing phases of other formulas, so it is taken as level with them, which narrows the chemical potentials' range or fixes them.", "At a charge of −1 the defect can capture a hole from the valence-band top, which frees 5.42 eV. The atoms then move, by 4.8 amu^½ Å in mass-weighted distance, and give 1.21 eV to phonons, so the emission peaks at 4.22 eV. Of that relaxation, 0.32 eV is the correction for the cell's size, mostly for the ions' polarisation beyond it. The motion and its forces are only those within the cell. By the forces that set off that motion, the phonons' mean energy is 63 meV, and so the Huang–Rhys factor is 19. That makes the band 0.65 eV wide at half its height in the cold, and 0.71 eV at 300 K. The two states' parabolas cross 3.7 eV up, which is the classical barrier to capture without light. Any error in HSE06's gap passes into these energies. Stiff modes rule the phonons' mean energy, and far softer ones the atoms' motion, so that Huang–Rhys factor can't be trusted. The hole is taken from its band's edge, though by this method it first traps itself in this crystal, by 0.81 eV, which would lower the zero-phonon line by as much. In our tests in GaN, this method's emission peaks were 0.15 to 0.9 eV too low.", "The levels on the other sites are only for information, and are from r²SCAN's energies in the first supercell, counted from HSE06's valence-band top. On O1 it costs 0.92 eV more in mid-gap, and has (+2/0) at 2.71 eV. On O2 it costs 1.12 eV more in mid-gap, and has (+2/0) at 2.78 eV. Another site is within 0.1 eV of the cheapest somewhere in the gap, and its donor, acceptor and deepest levels may differ from the reported site's by over 0.25 eV, so the real crystal may have both sites' levels.", "With the Fermi level at the valence-band top, the formation energy is −0.53 eV at a charge of +1. By these runs that charge is never stable.", "O₂ is taken as no richer than at 1000 K and 1 bar, and all else is at 0 K. With the Fermi level less than 1.88 eV above the valence-band top its energy is below zero, so it would form until it had pushed the Fermi level back. No growth is in equilibrium with so unstable a crystal. Its own atoms' chemical potentials are on average 0.05 eV higher than those that are used, and one element's may be many times that, which would shift the formation energies, but not the levels."]}, "run_times": {"this_property": ["Our DFT code, r²SCAN single point (36 atoms, 36 k-points): 34 s on 4 vCPUs (Intel Xeon 6975P-C).", "Our DFT code, HSE06 single point with band energies (36 atoms, 16 k-points, bands at 2 k-points): 92 s on 16 vCPUs (AMD EPYC).", "Our DFT code, r²SCAN single point with band energies (36 atoms, 36 k-points, bands at 4 k-points): 26 s on 4 vCPUs (AMD EPYC).", "Our DFT code, r²SCAN DFPT Γ-point phonons, permittivity and Born charges with their ground state (36 atoms, 36 k-points, further k-points of its own for the field's response): 3.3 min on 16 vCPUs (AMD EPYC).", "pydefect, finite-size charge corrections, 31 runs: 2 to 3 s each on 4 vCPUs, summing to 71 s.", "Its runs, timed or not, include those on the perfect crystal, and any on an element, but not those behind its hull of competing phases."]}}